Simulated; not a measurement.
{"formula": "SrCaSn2O6", "space_group": "Pmc2_1", "property": "refractive index and optical absorption", "method": {"name": "r²SCAN by independent particles, moved to HSE06's gap, without excitons, local fields, phonons or spin–orbit coupling", "program": "dft", "known_error": "In our tests on 54 crystals with direct gaps over 1.2 eV, it missed the refractive index measured below the gap by 3% on average, while Abbe numbers were about a quarter too high, and absorption near the edge was often only half the measured."}, "notes": ["The onsets share the error of HSE06's gap. In our tests on 31 oxides and halides of Zn, Cd, Ga, In, Ge, Sn or Sb, HSE06's gap was nearly always narrower than the measured one, by 0.55 eV on average.", "The remaining notes are on the crystal's structure and ground state.", "The gap in r²SCAN is typically 20 to 30% too narrow, by our tests."], "values": {"refractive_index_at_long_wavelengths": 1.92, "electronic_permittivity": 3.7, "refractive_index_at_589_nm": 1.96, "refractive_index_at_589_nm_by_polarisation": {"along a": 1.96, "along b": 1.97, "along c": 1.96}, "birefringence_at_long_wavelengths": 0.009, "birefringence_at_589_nm": 0.009, "abbe_number": 33, "onset_of_direct_absorption_at_1_per_μm_eV": 4.22, "onset_above_band_gap_eV": 0.4, "onset_of_direct_absorption_at_10_per_μm_eV": 4.65, "direct_absorption_at_589_nm_per_μm": 0, "efficiency_of_an_ideal_solar_cell_0.5_μm_thick_by_direct_absorption_percent": 0.0}, "structure": {"cell": {"a": 8.005, "b": 5.616, "c": 5.712}, "sites": [["Sr", "2a", 0, 0.239, 0], ["Ca", "2b", 0.5, 0.2577, 0.0863], ["Sn", "4c", 0.2545, 0.2491, 0.5389], ["O", "2a", 0, 0.324, 0.5545], ["O", "2b", 0.5, 0.1536, 0.5022], ["O", "4c", 0.2125, 0.0443, 0.2457], ["O", "4c", 0.3022, 0.4547, 0.8321]], "relaxed_in": "r²SCAN", "starting_structure": "a calculated one from the Open Quantum Materials Database"}, "ground_state": {"method": "r²SCAN", "program": "dft", "energy_above_hull_meV_per_atom": 11, "magnetic_order": "none"}, "notes_on_the_results": {"notes": ["Every transition is moved up by 0.92 eV, which makes the least direct gap 3.92 eV, as in HSE06. The band gap in HSE06 is 3.82 eV, and without phonons nothing is absorbed between the two.", "The transition across r²SCAN's least direct gap, at Γ, is weak: its Kane energy 2|p|²/m is 0.08 eV, as a mean over polarisations (0.25 along a, 0.00 along b and 0.00 along c). The first transition at that point whose mean Kane energy is 1 eV or more lies 0.30 eV higher.", "Direct absorption that is under 1 per μm, but can still matter in a thick piece, begins at the least direct gap of 3.92 eV.", "Some polarisation reaches 1 per μm at 4.21 eV, and at 4.29 eV all of them do, a spread of 0.09 eV. By axis, it is first reached at 4.21 eV along a, 4.29 eV along b and 4.21 eV along c.", "Up to 11 eV, the mean ε₂, smoothed by 0.1 eV, has a peak of 4.9 at 9.9 eV."]}, "run_times": {"this_property": ["HSE06 single point (20 atoms, 32 k-points): 24 s on 16 vCPUs (AMD EPYC).", "r²SCAN single point with independent-particle optics (20 atoms, 72 k-points, 36-point k-mesh for the optics, 161 bands, k·p interpolation between the k-points): 75 s on 4 vCPUs (AMD EPYC).", "r²SCAN single point with independent-particle optics (20 atoms, 72 k-points, 1 k-point for the optics, 51 empty bands): 32 s on 4 vCPUs (AMD EPYC).", "Together these used 14 vCPU-minutes."]}}